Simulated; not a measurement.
{"formula": "Cs2MgSn", "space_group": "Cmcm", "property": "elastic stiffness", "method": {"name": "r²SCAN, from the stresses under strains of about 1% with the atoms relaxed, at 0 K", "program": "dft", "known_error": "In our tests of r²SCAN on semiconductors and insulators without moments, the bulk modulus was typically 6% from the measured one (167 crystals), and the shear modulus 4%, mostly too high (57)."}, "notes": ["The constants are the independent ones, in Voigt's notation, with x along a and y in the plane of a and b.", "The first three moduli are a polycrystal's, as Hill's means of Reuss's and Voigt's bounds, and they give the sound speeds and the Debye temperature. The hydrostatic bulk modulus is a single crystal's, in the limit of zero pressure. The minimum conductivity is Cahill's estimate of what vibrations alone would carry in the same solid fully disordered, at high temperature, and isn't the crystal's.", "An elastically stable crystal can still have unstable vibrations.", "The values leave out spin–orbit coupling."], "caution": "Some of these results are doubtful; see the notes after them.", "values": {"bulk_modulus_GPa": 11.5, "shear_modulus_GPa": 5.1, "young_modulus_GPa": 13.3, "poisson_ratio": 0.31, "elastically_stable": true, "elastic_constants_GPa": {"C11": 24.1, "C12": 5.3, "C13": 5.2, "C22": 18.8, "C23": 10.3, "C33": 18.3, "C44": 11.3, "C55": 3.3, "C66": 2.2}, "density_g_per_cm3": 3.53, "hydrostatic_bulk_modulus_GPa": 11.5, "bulk_modulus_bounds_GPa": [11.5, 11.5], "shear_modulus_bounds_GPa": [4.2, 6.1], "universal_anisotropy_index": 2.3, "bulk_over_shear_modulus": 2.24, "young_moduli_along_x_y_z_GPa": [22.2, 12.8, 12.4], "linear_compressibilities_along_x_y_z_per_TPa": [28.7, 28.4, 30.5], "longitudinal_sound_speed_km_per_s": 2.27, "transverse_sound_speed_km_per_s": 1.2, "mean_sound_speed_km_per_s": 1.34, "debye_temperature_K": 110, "minimum_lattice_thermal_conductivity_W_per_m_K": 0.2}, "structure": {"cell": {"a": 12.172, "b": 9.125, "c": 6.924}, "sites": [["Cs", "8g", 0.1675, 0.3635, 0.25], ["Mg", "4a", 0, 0, 0], ["Sn", "4c", 0, 0.761, 0.25]], "relaxed_in": "r²SCAN", "starting_structure": "a calculated one from the Alexandria database"}, "ground_state": {"method": "r²SCAN", "program": "dft", "energy_above_hull_meV_per_atom": 0, "magnetic_order": "none"}, "notes_on_the_results": {"notes": ["The crystal is so anisotropic that its polycrystal's shear modulus, and what follows from that, is only a rough guide.", "The remaining notes are on the crystal's structure and ground state.", "At its size, the gap in r²SCAN is typically 20 to 40% too narrow, by our tests, and can be under half the real one."]}, "run_times": {"this_property": ["r²SCAN relaxation in a fixed cell for the elastic constants, 5 runs (8 atoms, 144 k-points): from 18 s to 60 s (both of those: 3 steps) on 4 vCPUs, summing to 2.8 min.", "r²SCAN relaxation in a fixed cell for the elastic constants (8 atoms, 144 k-points, 3 steps): 3 s on one H100 GPU.", "r²SCAN relaxation in a fixed cell for the elastic constants (8 atoms, 144 k-points, 3 steps): 10 s on 16 vCPUs (AMD EPYC).", "Together these used 14 vCPU-minutes and 3 s of an H100."]}}